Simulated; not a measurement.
{"formula": "Ge3N4", "space_group": "Fd-3m", "property": "quasiparticle band gap", "method": {"name": "G₀W₀ from r²SCAN, without phonons or spin–orbit coupling, but for the values that name the coupling", "program": "dft", "known_error": "In our tests on 44 semiconductors without heavy atoms, none an oxide, G₀W₀ from r²SCAN missed the measured band gap by 0.15 eV on average, and was more often too wide."}, "notes": ["For the gap with spin–orbit coupling, each band edge is moved as the coupling moves it in r²SCAN.", "Excitons absorb light below this gap: by some tens of meV in a covalent semiconductor, by up to several tenths of an eV in an oxide, and by 1 to 4 eV where molecular ions or separate groups, such as NO₂⁻ or VO₄³⁻, hold them.", "The DFT code gives the quasiparticle levels, and our own scripts extrapolate them in plane waves and k-points and interpolate them onto a denser mesh of k-points.", "Coordinates of k are in the reciprocal axes of the conventional cell."], "caution": "The crystal's structure or ground state is in some doubt; see the notes after the results.", "structure": {"origin_choice": 2, "cell": {"a": 8.215}, "sites": [["Ge", "8a", 0.125, 0.125, 0.125], ["Ge", "16d", 0.5, 0.5, 0.5], ["N", "32e", 0.2581, 0.2581, 0.2581]], "relaxed_in": "r²SCAN", "starting_structure": "a calculated one from the Materials Project"}, "values": {"band_gap_eV": 3.59, "gap_type": "indirect, but nearly direct", "valence_top_at": "near k = (0.5, 0.5, 0)", "conduction_bottom_at": "Γ", "least_direct_gap_eV": 3.66, "least_direct_gap_at": "Γ", "numerical_error_eV": 0.07, "quasiparticle_weight_at_valence_top": 0.79, "quasiparticle_weight_at_conduction_bottom": 0.83, "gap_between_the_same_states_in_r²SCAN_eV": 2.69, "gap_between_the_same_states_with_bare_exchange_eV": 10.2, "band_gap_with_spin_orbit_eV": 3.57, "least_direct_gap_with_spin_orbit_eV": 3.63}, "ground_state": {"method": "r²SCAN", "program": "dft", "energy_above_hull_meV_per_atom": 108, "band_gap_eV": 2.68, "magnetic_order": "none"}, "notes_on_the_results": {"notes": ["On 64 k-points, with the screening and the empty bands cut off at 100 eV, G₀W₀'s gap is an unconverged 3.29 eV. Extrapolating the mesh, from 16 and 64 points, changes that by +0.01 eV. Extrapolating the basis, by runs with harder PAW files and cutoffs of up to 260 eV on a coarser mesh, and by a remainder that is fitted to higher cutoffs in small cells, changes it by +0.29 eV. The numerical error is about ±0.07 eV, mostly from the basis.", "The remaining notes are on the crystal's structure and ground state.", "The crystal lies 108 meV per atom above another structure of this formula, one from the Materials Project in space group P31c."]}, "run_times": {"this_property": ["G₀W₀@r²SCAN quasiparticle energies with their ground state, 6 runs (14 atoms): from 4 s (4 k-points, 377 bands, 100 eV screening cutoff) to 26 s (4 k-points, 1,382 bands, 260 eV screening cutoff) on 4 vCPUs (AMD EPYC), summing to 72 s.", "r²SCAN single point with band energies, 2 runs (14 atoms, 4×4×4 k-mesh): 4 s (bands at 4 k-points) and 4 s (bands at 2 k-points) on 4 vCPUs (AMD EPYC).", "r²SCAN+SOC single point with band energies (14 atoms, 4×4×4 k-mesh, with a search for the band edges over many further k-points): 10 s on 16 vCPUs (Intel Xeon).", "Together these used 8.0 vCPU-minutes."]}}